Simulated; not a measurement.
{"property": "XPS core-level shifts at a defect", "host": "zinc-blende CdTe", "formula": "CdTe", "space_group": "F-43m", "defect": "Zr on a site of Cd", "symbol": "Zr_Cd(+2)", "charge": 2, "series": ["Core-level shifts of the host's atoms around a guest on a site of Cd in zinc-blende CdTe"], "method": "Every value is calculated by DFT, and not measured, in the plane-wave PAW program VASP 6.6.1. The cell has 216 sites, on a lattice from r²SCAN in our DFT code, with one mean-value k-point, a cutoff of 320 eV and the PAW files Cd, Te_GW and Zr_sv. The start is the lowest state of this charge in an earlier search of many sites, shapes and spins, in r²SCAN and HSE06. Its relaxation is in the meta-GGA r²SCAN, as a closed shell. That state's bonds, charges and core levels are used to choose at most three atoms, within 5.5 Å of the defect. On that structure, r²SCAN, the screened hybrid HSE06 and the GGA PBEsol give each one's binding energy as the difference of two total energies (ΔSCF), without and with a whole core hole. Its electron leaves the cell, the valence electrons relax, and the atoms and the other core electrons are held. The hole has no spin, and there is no spin–orbit coupling. Such an energy holds a constant of the PAW file, so only its shift is given, from a reference in the same supercell. Our own code aligns each cell with the perfect one by its far atoms' core levels, and takes out the potential of a charged defect's images, as Kumagai and Oba's point charges (Phys. Rev. B 89, 195205) in the crystal's calculated static permittivity. Bader charges are from critic2, with the smooth valence density summed in the whole density's basins, so they can differ from all-electron ones. The warm-ups start from neutral atoms' density, which in a charged cell draws a harmless warning from VASP's mixer (BRMIX).", "definitions": "A positive shift is to a higher binding energy. It's that between two peaks of one sample, with one Fermi level, in the limit of few defects. A defect that moves the Fermi level also moves all the peaks together, which isn't counted. A charged defect's own potential is counted, with no screening by free carriers or by a nearby defect of the other sign. The initial-state part is from the Kohn–Sham core level in the ground state, and the screening part is the rest, which is negative where the electrons screen the hole better than at the reference. The final state is the one that an SCF with a closed shell reached, and there are no satellites, widths or intensities. Few atoms lie beside a dilute defect, so a shift doesn't show that its peak could be seen. A small v is a vacancy.", "lab_check": "This method missed its lab check, whose mark was a mean miss of 25%. On 36 shifts of a host's atom with one or two known bonds changed, r²SCAN's mean miss was 0.63 eV, or 56% of the measured shifts' mean size (59% in HSE06 and 52% in PBEsol). Of the 34 that were measured at 0.3 eV or more, it gave 33 the right sign and 1 almost no shift, but it gave the smaller shift of Si–H in silicon the wrong sign. All are lines of O, C, Si, Ge or As, so no metal's line was checked, and none was measured at a lone defect in a bulk crystal. They are of the same bond at a surface, at an interface or in a film, where its strain, screening and charge differ. Our shift was too large in 13 of the 14 where our defect was charged (mostly O–H), and too small in 15 of the 22 where it was neutral. On 6 shifts between two forms of a guest, mostly in heavily doped or implanted samples, r²SCAN's mean miss was 2.55 eV (89%), with every sign right. Most of that miss is from two shifts in SiO₂ between forms of opposite charge, which it made about 2.5 times too large.", "known_error": "In our tests in r²SCAN, a cell about twice as large moved 35 shifts at 16 charged defects by a mean 0.02 eV (1.5% of their mean size) and at most 0.08, and 12 shifts at 6 neutral ones by a mean 0.04 eV (6%) and at most 0.15, at a deep defect in silicon. A cutoff of 600 eV with harder PAW files for the light elements moved 20 shifts by a mean 0.01 eV (0.7%). Like atoms' core levels in the perfect cells differ by up to 0.04 eV, and mostly by under 0.01, so a shift of under 0.1 eV means little. Searching 47 defects again, with three times the random moves, found a state that was over 0.1 eV lower at 5 of their 154 stable charges (3%), all in oxides.", "notes": ["Zr's own line isn't given, as this defect is the reference for Zr's other forms in this crystal."], "lines": [{"line": "Te 3d", "atom": "Te2", "which": "the Te whose bonds the defect changes most, or one of several such, which is on or near a site of its own, 2.8 Å from the nearest part of the defect", "neighbours_in_r²SCAN": "1 Zr at 2.78 Å and 3 Cd at 2.98 Å", "Bader_charge_in_r²SCAN_e": -0.77, "against": "the line of Te in the perfect crystal", "shift_eV": {"r²SCAN": 0.78, "HSE06": 0.83, "PBEsol": 0.69}, "agreement_between_methods": "The three methods agree on the sign. They span 0.14 eV, or 18% of their mean size.", "parts_in_r²SCAN_eV": {"initial_state": 0.76, "screening": 0.02}, "alignment_and_images_included_in_r²SCAN_eV": 0.39, "reference_sites_in_r²SCAN": [{"neighbours": "4 Cd at 2.84 Å", "Bader_charge_e": -0.6}]}, {"line": "Cd 3d", "atom": "Cd12", "which": "of the Cd at and around the defect, the one with the largest initial-state shift, which is on or near a site of its own, 4.7 Å from the nearest part of the defect", "neighbours_in_r²SCAN": "4 Te at 2.81 to 2.98 Å", "Bader_charge_in_r²SCAN_e": 0.6, "against": "the line of Cd in the perfect crystal", "shift_eV": {"r²SCAN": 0.57, "HSE06": 0.59, "PBEsol": 0.53}, "agreement_between_methods": "The three methods agree on the sign. They span 0.06 eV, or 11% of their mean size.", "parts_in_r²SCAN_eV": {"initial_state": 0.58, "screening": -0.01}, "alignment_and_images_included_in_r²SCAN_eV": 0.38, "reference_sites_in_r²SCAN": [{"neighbours": "4 Te at 2.84 Å", "Bader_charge_e": 0.6}]}], "structure_in_r²SCAN": {"shape": "One Zr lies on a 4-fold site of Cd, with 4 Te at 2.78 Å.", "largest_force_eV_per_Å": 0.02, "triplet_above_the_closed_shell_at_this_structure_and_k_point_eV": 1.23, "nearest_and_most_shifted_atoms": {"columns": "atom, x, y and z (Å from the defect's middle), Bader charge (e), and initial-state shift (eV; Cd 3d and Te 3d) from its own site in the perfect crystal, or for one of the defect's own atoms from its reference", "rows": ["Zr1 0.000 0.000 0.000 +1.71 –", "Te2 -1.605 1.604 -1.602 -0.77 +0.76", "Te3 -1.605 -1.604 1.602 -0.77 +0.76", "Te4 1.601 -1.606 -1.606 -0.77 +0.76", "Te5 1.605 1.604 1.605 -0.77 +0.76", "Cd6 3.336 -3.341 0.076 +0.60 +0.58", "Cd7 3.338 -0.079 3.340 +0.60 +0.58", "Cd8 0.076 -3.341 3.338 +0.60 +0.58", "Cd9 -0.078 3.338 3.342 +0.60 +0.58", "Cd10 3.342 3.339 -0.076 +0.60 +0.58", "Cd11 -3.342 0.074 3.341 +0.60 +0.58", "Cd12 3.342 0.073 -3.341 +0.60 +0.58", "Cd13 0.075 3.341 -3.343 +0.60 +0.58", "Cd14 -3.344 -0.078 -3.341 +0.60 +0.58", "Cd15 -3.345 3.340 0.076 +0.60 +0.58", "Cd16 -0.078 -3.346 -3.340 +0.60 +0.58", "Cd17 -3.342 -3.345 -0.077 +0.60 +0.58"]}, "primitive_cell_Å": ["3.2787 -3.2787 0.0000", "-3.2787 0.0000 -3.2787", "3.2787 3.2787 0.0000"], "supercell_matrix": [[-3, -6, -3], [-3, 0, 3], [-3, 0, -3]], "nearest_image_Å": 19.7}, "run_times": ["r²SCAN relaxation in VASP, with core levels and a triplet's single point (216 atoms): 2,813 s on 16 vCPUs (Intel Xeon).", "r²SCAN relaxation of the perfect cell in VASP, with core levels (216 atoms): 1,719 s on 16 vCPUs (AMD EPYC).", "r²SCAN single point in VASP, and its Bader charges in critic2, 2 runs (216 atoms): 1,522 to 2,111 s each on 16 vCPUs (AMD EPYC, Intel Xeon).", "r²SCAN single points without a core hole and with each, in VASP, from a semilocal warm-up, 3 runs (216 atoms): 1,744 to 4,147 s each on 16 vCPUs (AMD EPYC, Intel Xeon).", "HSE06 single point without a core hole, in VASP, from a semilocal warm-up, 2 runs (216 atoms): 5,432 to 7,510 s each on 16 vCPUs (AMD EPYC, Intel Xeon).", "HSE06 single point with a core hole, in VASP, from a semilocal warm-up, 4 runs (216 atoms): 4,794 to 8,454 s each on 16 vCPUs (AMD EPYC, Intel Xeon).", "PBEsol single points without a core hole and with each, in VASP, from a semilocal warm-up, 3 runs (216 atoms): 1,318 to 1,480 s each on 16 vCPUs (AMD EPYC, Intel Xeon).", "PBEsol single point without a core hole, in VASP, from a semilocal warm-up (216 atoms): 646 s on 16 vCPUs (Intel Xeon)."]}